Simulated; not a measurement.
{"formula": "LaYO2", "space_group": "R-3m", "property": "Seebeck coefficient against doping and temperature", "of": {"carriers": "holes"}, "method": {"name": "Boltzmann equation at a constant relaxation time, on r²SCAN's bands with spin–orbit coupling", "program": "The DFT code and BoltzTraP2 26.3.1", "known_error": "In our tests on six undoped semimetals at 300 K, it had the wrong sign in four, and missed the measured coefficients by 9 to 177 μV/K. Our only test on a doped crystal whose bands overlap by over 0.1 eV in r²SCAN was Cu₃SbSe₄, which is really a semiconductor, and there it missed measured coefficients by up to 340 μV/K."}, "notes": ["BoltzTraP2 interpolated the bands from 731 k-points that symmetry leaves distinct, and misses further points near the edges by about 1 meV.", "Each mass is that of one parabolic band with as many holes and the same conductivity or Seebeck coefficient. Those are of the holes alone, and count the undoped crystal's own among them.", "The values without an axis are for grains of all orientations side by side.", "While one sign of carrier conducts, the coefficient depends on how the relaxation time changes with energy, and not on its length. The second set of values has scattering in proportion to the density of states, which in doped crystals missed measurements by more, nearly always falling short, and sometimes had the wrong sign. Among undoped semimetals it had the measured sign in CoSi, NbP, NbAs and TaAs, but on r²SCAN's bands not in Fe₂VAl.", "Doping only moves the Fermi level in the static crystal's bands, which is crude at 10²¹ per cm³. Phonon drag and polarons are left out, and whether the crystal can be so doped or so heated isn't calculated."], "caution": "Some of these results are doubtful; see the notes after them.", "values": {"net_doping_per_cm3": [1e+18, 1e+19, 1e+20, 1e+21], "seebeck_coefficient_microvolt_per_K": {"300 K": [-13, -12, -2, 40], "600 K": [-18, -17, -7, 49], "900 K": [-16, -15, -8, 42]}, "seebeck_coefficient_with_scattering_by_density_of_states_microvolt_per_K": {"300 K": [-17, -17, -11, 44], "600 K": [7, 7, 12, 51], "900 K": [30, 30, 33, 52]}, "seebeck_coefficient_by_axis_microvolt_per_K": {"a": {"300 K": [-12, -11, -1, 41], "600 K": [-15, -14, -4, 51], "900 K": [-12, -11, -4, 45]}, "c": {"300 K": [-19, -19, -14, 13], "600 K": [-46, -46, -40, 6], "900 K": [-61, -60, -56, -13]}}, "conductivity_over_relaxation_time_1e18_per_ohm_m_s": {"300 K": [35, 35, 35, 58], "600 K": [45, 45, 45, 60], "900 K": [56, 56, 56, 65]}, "conductivity_over_relaxation_time_by_axis_1e18_per_ohm_m_s": {"a": {"300 K": [48, 48, 47, 82], "600 K": [62, 62, 62, 85], "900 K": [78, 78, 78, 92]}, "c": {"300 K": [9.7, 9.7, 9.4, 10], "600 K": [11, 11, 11, 10], "900 K": [13, 13, 13, 11]}}, "undoped_seebeck_coefficient_microvolt_per_K": {"300 K": -13, "600 K": -18, "900 K": -16}, "undoped_seebeck_coefficient_with_scattering_by_density_of_states_microvolt_per_K": {"300 K": -17, "600 K": 7, "900 K": 30}, "undoped_seebeck_coefficient_by_axis_microvolt_per_K": {"a": {"300 K": -13, "600 K": -15, "900 K": -12}, "c": {"300 K": -19, "600 K": -46, "900 K": -61}}, "undoped_conductivity_over_relaxation_time_1e18_per_ohm_m_s": {"300 K": 35, "600 K": 45, "900 K": 56}, "undoped_conductivity_over_relaxation_time_by_axis_1e18_per_ohm_m_s": {"a": {"300 K": 48, "600 K": 62, "900 K": 78}, "c": {"300 K": 9.7, "600 K": 11, "900 K": 13}}, "undoped_carriers_of_each_sign_per_cm3": {"300 K": 1.7e+20, "600 K": 3e+20, "900 K": 4.7e+20}, "fermi_level_below_the_valence_band_top_eV": {"300 K": [0.08, 0.08, 0.09, 0.21], "600 K": [0.08, 0.08, 0.09, 0.21], "900 K": [0.09, 0.09, 0.1, 0.21]}, "conductivity_mass_in_electron_masses": {"300 K": [0.36, 0.36, 0.38, 0.49], "600 K": [0.44, 0.44, 0.45, 0.53], "900 K": [0.5, 0.5, 0.51, 0.57]}, "seebeck_mass_in_electron_masses": {"300 K": [1.5, 1.5, 1.5, 1.5], "600 K": [1.5, 1.5, 1.5, 1.3], "900 K": [1.4, 1.4, 1.4, 1.2]}, "highest_power_factor_over_relaxation_time_1e10_W_per_m_K2_s": {"300 K": 9.5, "600 K": 14, "900 K": 11}, "doping_at_that_power_factor_per_cm3": {"300 K": 9e+20, "600 K": 1e+21, "900 K": 1e+21}, "seebeck_coefficient_at_that_power_factor_microvolt_per_K": {"300 K": 42, "600 K": 49, "900 K": 42}, "overlap_of_these_bands_eV": 0.17}, "structure": {"cell": {"a": 3.857, "c": 19.501}, "sites": [["La", "3a", 0, 0, 0], ["Y", "3b", 0, 0, 0.5], ["O", "6c", 0, 0, 0.3886]], "relaxed_in": "r²SCAN", "starting_structure": "a calculated one from the Alexandria database"}, "ground_state": {"method": "r²SCAN", "program": "dft", "energy_above_hull_meV_per_atom": 120, "magnetic_order": "none"}, "notes_on_the_results": {"notes": ["The undoped crystal's own electrons and holes change the coefficient by 10 μV/K or more up to 10²⁰ per cm³ at 300 K, up to 10²¹ at 600 K and up to 10²¹ at 900 K, and the second set's often at heavier doping and lower temperature too. Those values, of which some even have their sign reversed, hang on the overlap, and on giving electrons and holes the same relaxation time. r²SCAN can close a real gap. HSE06 gives these bands no gap.", "The bands have an overlap of 0.17 eV, against an overlap of 0.19 eV without spin–orbit coupling. A narrow gap or an overlap can change much with the method, and these results with it. r²SCAN puts empty f bands too low and filled ones too high, so these results would be unreliable if the narrow f bands of La lay near a band edge, which this calculation doesn't tell.", "Within 0.3 eV of their top, the valence bands have maxima at a point near k = (0.36, 0.27, 0.51) (6 valleys). Here k is in the reciprocal axes of the conventional cell. Valleys with a barrier of under 15 meV between them count as one.", "If the real crystal has a gap, even HSE06 may leave it too narrow or closed, since the structure was relaxed without one, which can move the bonds that set it.", "The undoped values hang on the overlap, and the coefficient above all on the assumption that electrons and holes have the same relaxation time. At 600 and 900 K the two sets disagree even in its sign, so the bands alone don't settle it.", "The highest power factor is sought among the dopings of 10¹⁷ to 10²¹ per cm³ that give the coefficient the carriers' own sign, and leave the Fermi level within 0.5 eV of the overlap. At 600 and 900 K it is still rising at one of those limits. At 300, 600 and 900 K its coefficient is under 100 μV/K in size, so the carriers' own conduction of heat would leave a poor thermoelectric.", "The remaining notes are on the crystal's structure and ground state.", "The ground state's bands, in r²SCAN, touch or overlap only slightly, and that functional can close a real gap."]}, "run_times": {"this_property": ["r²SCAN+SOC single point with band energies, 4 runs (4 atoms, 784 k-points): from 9 s (bands at 58 k-points) to 25 s (bands at 172 k-points) on 16 vCPUs (AMD EPYC), summing to 64 s.", "BoltzTraP2, band interpolation and Boltzmann transport (4 atoms, 2 bands, 731 irreducible k-points): 40 s on 4 vCPUs (AMD EPYC).", "BoltzTraP2, band interpolation and search for valleys (4 atoms, 2 bands, 731 irreducible k-points): 38 s on 4 vCPUs (AMD EPYC).", "Together these used 22 vCPU-minutes."]}}